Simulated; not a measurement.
{"formula": "FrMnAlF6", "space_group": "Imma", "property": "Bader charges", "method": {"name": "r²SCAN+U (U = 1.7 eV on Mn), with Bader's analysis of the density", "program": "our DFT code", "known_error": "In our tests on over 100 crystals, our DFT code's and VASP's mean charges of an element differed by 0.01 e in the median, and by about 0.3 e at most, in perchlorates, where our DFT code's match a calculation with all the electrons."}, "notes": ["Sites are numbered by element in the order of the structure's list, and are given only where an element's atoms differ by 0.05 e or more.", "A Bader charge is not an oxidation state: in a salt it's usually smaller, and in an alloy it also counts how the atoms share the space.", "Our own script averages the atoms' charges, and gives any maximum of the density on a bond between two like atoms of a non-metal or metalloid to those atoms.", "The values leave out spin–orbit coupling.", "The remaining notes are on the crystal's structure and ground state.", "Nearly all the compounds of Fr from which the hull is built are copies of like elements' compounds, so a missing competing phase is likelier than usual.", "In our tests on five chlorides and bromides, the gap in r²SCAN with a U was up to 1.5 eV too narrow. We have tested no fluoride, whose gap may be several eV too narrow.", "r²SCAN+U can choose the wrong magnetic order, or give one to a crystal that really has none."], "values": {"mean_charges_e": {"Fr": 0.96, "Mn": 1.66, "Al": 2.64, "F": -0.88}, "charges_of_unlike_sites_e": {"F1": -0.9, "F2": -0.84, "F3": -0.88}, "mean_basin_volumes_Å3": {"Fr": 39.7, "Mn": 9.9, "Al": 3.0, "F": 14.4}}, "structure": {"cell": {"a": 7.165, "b": 7.511, "c": 10.328}, "sites": [["Fr", "4e", 0, 0.25, 0.6152], ["Mn", "4a", 0, 0, 0], ["Al", "4c", 0.25, 0.25, 0.25], ["F", "4e", 0, 0.25, 0.2865], ["F", "4e", 0, 0.25, 0.9139], ["F", "16j", 0.2175, 0.0806, 0.1293]], "relaxed_in": "r²SCAN+U (U = 1.7 eV on Mn)", "starting_structure": "a guess, made by putting other elements into another crystal's structure, with its cell estimated from like compounds, by learned potentials and a fit to DFT's volumes"}, "ground_state": {"method": "r²SCAN+U", "program": "our DFT code", "energy_above_hull_meV_per_atom": 0, "magnetic_order": "antiferromagnetic"}, "run_times": {"this_property": ["Our DFT code, r²SCAN+U single point with Bader charges (18 atoms, 144 k-points, spin-polarised): 33 s on 16 vCPUs (Intel Xeon)."]}}